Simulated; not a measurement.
{"formula": "LaRhGa4", "space_group": "Pmma", "property": "orbital make-up of the electronic states", "method": {"name": "r²SCAN, with Löwdin's projections of the states", "program": "our DFT code", "known_error": "In our tests on 61 crystals, our DFT code and VASP agreed within 0.05 eV on a centre and 1 point on a share nine times in ten, but another choice of orbitals often changes a share by 10 to 60% of itself, and typically moves a centre by 0.1 eV, or by 0.3 for an early metal's d and 0.7 for a metal's p."}, "notes": ["Our DFT code projects the states on free atoms' orbitals, made orthogonal by Löwdin's method, and our own script averages over energy, so counts and shares are approximate.", "A shell's centre is the mean energy of the middle 80% of its filled states, over all its element's atoms, and its marks are the means around their 10% and 90% points. Its count includes its share of the bonds, so a formally empty shell has one too.", "Energies are from the Fermi level, and states are counted down to −12 eV, or −17 for La 5d, Ga 4s and Ga 4p. A shell may have gaps between its marks, so its centre is a mean and needn't be a level. Weight in a distant band can pull a mark far out, and the centre too.", "Densities of states are of both spins, and are converged to about 5%, except beside narrow peaks and in dips. Those at the Fermi level are averaged over about 0.1 eV, so beside a steep edge they take in its tail.", "The rest of the states lies in shells that aren't named, such as most elements' outer s, or in no orbital, as between the atoms. Most metals' empty p shells aren't projected on, so their neighbours' counts and shares take in part of that weight.", "The d shell of La is wide enough to take in part of the neighbours' states, so its weight in the filled states and at the Fermi level can be too high.", "The f shell of La is empty in the free atom, so its count is mixed in from other states, and its weight in the filled states and at the Fermi level depends much on the projection."], "values": {"filled_shells": {"La 5d": {"electrons_per_atom": 2.2, "centre_eV": -2.96, "lower_mark_eV": -7.1, "upper_mark_eV": -0.8}, "La 4f": {"electrons_per_atom": 0.2, "centre_eV": -1.8, "lower_mark_eV": -4.8, "upper_mark_eV": -0.4}, "Rh 4d": {"electrons_per_atom": 8.3, "centre_eV": -3.49, "lower_mark_eV": -5.5, "upper_mark_eV": -1.8}, "Ga 4s": {"electrons_per_atom": 1.1, "centre_eV": -6.78, "lower_mark_eV": -9.8, "upper_mark_eV": -2.9}, "Ga 4p": {"electrons_per_atom": 2.0, "centre_eV": -3.67, "lower_mark_eV": -8.3, "upper_mark_eV": -1.0}}, "states_at_the_fermi_level_per_eV_per_atom": 0.26, "mean_states_per_eV_per_atom_in_ranges_from_the_fermi_level": {"−1.5 to 0 eV": 0.34, "−0.3 to 0 eV": 0.17, "0 to 0.3 eV": 0.44, "0 to 1.5 eV": 0.56}, "shares_at_the_fermi_level_percent": {"Ga 4p": 33, "La 5d": 25, "Ga 4s": 19, "Rh 4d": 15, "La 4f": 6, "the rest": 3}, "states_at_the_fermi_level_per_eV_per_atom_of_its_element": {"La 5d": 0.38, "La 4f": 0.085, "Rh 4d": 0.23, "Ga 4s": 0.075, "Ga 4p": 0.13}}, "structure": {"cell": {"a": 7.673, "b": 4.174, "c": 7.085}, "sites": [["La", "2e", 0.25, 0, 0.3736], ["Rh", "2e", 0.25, 0, 0.8052], ["Ga", "2a", 0, 0, 0], ["Ga", "2f", 0.25, 0.5, 0.0457], ["Ga", "4j", 0.065, 0.5, 0.6932]], "relaxed_in": "r²SCAN", "starting_structure": "a calculated one from the Alexandria database"}, "ground_state": {"method": "r²SCAN", "program": "our DFT code", "energy_above_hull_meV_per_atom": 60, "magnetic_order": "none"}, "notes_on_the_results": {"notes": ["Within 1.5 eV of the Fermi level the density of states, per eV and atom and averaged over about 0.1 eV, is highest (0.66) at the upper end of that range. Within 1.5 eV of the Fermi level it is lowest (0.14) at −0.30 eV.", "The remaining notes are on the crystal's structure and ground state.", "Another structure of this formula, one from Alexandria in space group Cmcm, lies 16 meV per atom below the crystal."]}, "run_times": {"this_property": ["Our DFT code, r²SCAN single point with density of states (12 atoms, 225 k-points, 1,440-point k-mesh for the density of states): 64 s on 16 vCPUs (Intel Xeon)."]}}